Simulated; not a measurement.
{"what": "The least recoil energy that knocks Cl off a surface, as in sputtering and in the ion step of plasma atomic layer etching", "surface": "bare Si(100), with buckled dimers (p(2×2)), then modified (added Cl: 2 in the cell, or 1.7 per nm²)", "kick": "It's given to the Cl atom, along the outward normal.", "series": "Other records change the material, its ending, the modifier, its coverage, the kicked atoms or the angle.", "method": "Born–Oppenheimer molecular dynamics in plane-wave PAW DFT, with r²SCAN in VASP, a cutoff of 400 eV and no dipole correction. It has a shifted 2×2 mesh, Gaussian smearing of 0.08 eV, whose free energy it follows, and the PAW files Cl, H and Si.", "search": "The kicked atoms are given one common velocity, and the rest start still, at 0 K. Velocity Verlet moves them on VASP's forces, with no thermostat and a time step that keeps each move under about 0.1 Å. As bonds stretch, the electrons are solved again from spin-polarised starts, and a lower state is taken. A trial near the threshold then goes back to about where that state became the lower. The energy that it still gains is added to the outward motion of the kicked atoms and their ligands. A trial ends once the leading atom has turned back, or has come clear, with whatever it carries, by 2.5 Å more than the covalent radii's sum and at least 4 Å, or by 0.8 Å less once it's over the whole slab and pulled by under 0.2 eV/Å. One that does neither in 1.6 ps or 700 steps, or that nears the slab's next image, counts as not leaving. One that is clear counts as leaving if it has energy to spare. That is its kinetic energy along the normal, less the binding that remains and the numerical drift of the total energy, of which a hot molecule, or one with atoms that weren't kicked, is charged only its rise's share. The binding comes from the slab and the fragment calculated apart, each neutral and as it stands. Kicks are tried until one that takes it off and one that doesn't lie within 6%. That assumes that a stronger kick never does less, which can fail where the atom runs into others or can take them with it. Where that seemed likely, a weaker kick was tried too.", "limits": "This is one site and one direction, and counts only the first flight. What leaves is taken to be neutral, and the electrons stay in their lowest state that was found. Their total spin is free to change, which a real flight may be too quick for, and would then cost more. There are no vibrations, which would spread the threshold, and no spin–orbit coupling, which would lower it for a heavy open-shell atom. It isn't the ion energy at which sputtering begins, since an ion passes on only part of its energy, and that has to be turned outwards.", "check_against_measurements": "Three thresholds in r²SCAN were checked against electron-beam damage. A threshold's largest part is the energy to free an atom, which was checked by 24 elements' cohesive energies, without zero-point or spin–orbit terms. In r²SCAN those are a mean of 0.36 eV (6%) off, and the differences between elements 0.51 eV (25%), of which 94% have the right sign. The three thresholds meet the marks that were set beforehand, but those differences miss theirs, of 20%, so a comparison between elemental solids is rough. Its bonds to other elements weren't checked.", "slab": "Cl₂H₁₆Si₅₆, over 118 Å². The slab was cut from the bulk crystal, with 7 atomic layers and an H-capped back. The lowest 2 layers and their H are held. Of the surface before its modification: The p(2×2) buckling stands in for the real face's closely related c(4×2). The modified layer is the lowest, in r²SCAN+rVV10 in our DFT code, of those that learned potentials proposed after 4,240 trial structures. A plasma leaves a layer that is less ordered, and often thicker. Its lattice is r²SCAN+rVV10's, from our DFT code. Its free atoms were relaxed in r²SCAN in VASP, to a largest force of 0.03 eV/Å.", "threshold_in_r²SCAN": {"eV": 5.02, "between_eV": [4.799, 5.063], "found": "where the spare energy vanishes, by interpolation", "the_Cl_leaves_just_above_it_as": "Cl", "ratio_to_the_frozen_removal_energy": 1.23}, "the_kicked_atoms": {"about": "In r²SCAN, before the kick. Bonds are judged by distance, up to 1.25 times the covalent radii's sum, but none is counted between a compound's cations, and only one for an H on a non-metal. Bader's charges scatter by about 0.1 e between like atoms, and divide a bond between the host's own atoms unreliably.", "kicked_mass_Da": 35.5, "depth_of_the_Cl_under_the_highest_atom_Å": 0.0, "bonds_to_the_rest_Å": {"Cl–Si": [2.07]}, "Bader_charges_e": {"the_kicked_Cl": -0.75, "mean_of_the_atoms_that_hold_it": {"Si": 0.75}}, "the_slab's_gap_on_these_k_points_eV": 0.63}, "frozen_removal_energy": {"about": "The energy to take the kicked atoms far away with every atom frozen, theirs and the slab's, as single points on the r²SCAN structure. The slab and the free atoms are each neutral, and each the lowest that a few starting spins led to. The other methods start from r²SCAN's electronic states, and only rVV10 has long-range dispersion. Nothing relaxes, so it's more than a desorption energy.", "eV": {"r²SCAN": 4.09, "r²SCAN+rVV10": 4.18, "PBEsol": 4.35, "RPBE": 3.86, "HSE06": 4.12}, "the_methods": "agree that it costs energy", "spread_eV": 0.49, "spread_%_of_r²SCAN's": 11.9, "moments_in_r²SCAN_μB": {"free Cl": 1, "the slab that is left": 1.0}}, "trials_in_r²SCAN": [{"kick_eV": 4.799, "outcome": "Cl comes clear, but would fall back", "after_fs": 129, "steps_calculated": 43, "highest_rise_Å": 3.01, "kinetic_energy_along_the_normal_eV": 0.22, "binding_that_remains_eV": 0.48, "spare_eV": -0.29, "gained_by_changes_of_spin_state_eV": 0.01, "drift_of_the_total_energy_%_of_the_kick": 0.7}, {"kick_eV": 5.063, "outcome": "Cl leaves", "after_fs": 105, "steps_calculated": 36, "highest_rise_Å": 3.0, "kinetic_energy_along_the_normal_eV": 0.52, "binding_that_remains_eV": 0.43, "spare_eV": 0.06, "gained_by_changes_of_spin_state_eV": 0.03, "drift_of_the_total_energy_%_of_the_kick": 0.6}, {"kick_eV": 6.027, "outcome": "Cl leaves", "after_fs": 70, "steps_calculated": 32, "highest_rise_Å": 2.82, "kinetic_energy_along_the_normal_eV": 1.76, "binding_that_remains_eV": 0.4, "spare_eV": 1.33, "gained_by_changes_of_spin_state_eV": 0.03, "drift_of_the_total_energy_%_of_the_kick": 0.4}], "the_slowest_flight_that_left": {"about": "In r²SCAN, after the kick of 5.063 eV. The rise, the kinetic energy and the pull are along the normal, for the centre of mass of the kicked atoms with any ligands that hung on them, less any that have broken away. Their moment is that within the PAW spheres, which hold only part of it.", "columns": ["fs", "rise_Å", "kinetic_energy_eV", "the_cell's_potential_energy_eV", "pull_back_eV_per_Å", "moment_μB"], "rows": [[10.15, 0.51, 4.12, 0.91, 2.61, 0.0], [22.47, 1.04, 2.78, 2.08, 2.31, 0.0], [37.7, 1.57, 1.71, 3.07, 1.78, 0.0], [57.33, 2.09, 0.98, 3.79, 0.96, 0.35], [80.94, 2.58, 0.66, 4.04, 0.46, 0.45]], "hardest_pull_eV_per_Å": 2.63, "at_a_rise_of_Å": 0.6, "as_Cl_comes_clear": {"angle_from_the_normal_deg": 19, "kinetic_energy_of_its_sideways_motion_eV": 0.06, "kinetic_energy_of_the_slab_eV": 0.29, "largest_move_of_an_atom_of_the_slab_Å": 0.55}}, "least_energy_of_a_particle_that_could_give_the_kick": {"about": "By the kinematics of one elastic head-on collision, from the r²SCAN threshold. They hold only for one direct hit from behind the atom, as by an electron that has crossed a thin foil, and aren't thresholds for a plasma's ions.", "an_ion_eV": {"He": 13.8, "Ne": 5.43, "Ar": 5.04, "Kr": 6.01, "Xe": 7.49}, "an_electron_keV": 75.5}, "tests_of_the_method": {"The frozen removal energy in r²SCAN on a Γ-centred 3×3 mesh": {"eV": 4.09, "difference_eV": 0.0, "difference_%": 0.0}}, "structure": {"about": "In Å, with atoms counted from 0.", "cell": [[10.872, 0.0, 0.0], [0.0, 10.872, 0.0], [0.0, 0.0, 24.9]], "symbols": ["Si", "Si", "Si", "Si", "Si", "Si", "Si", "Si", "Si", "Si", "Si", "Si", "Si", "Si", "Si", "Si", "H", "H", "H", "H", "H", "H", "H", "H", "H", "H", "H", "H", "H", "H", "H", "H", "Si", "Si", "Si", "Si", "Si", "Si", "Si", "Si", "Si", "Si", "Si", "Si", "Si", "Si", "Si", "Si", "Si", "Si", "Si", "Si", "Si", "Si", "Si", "Si", "Si", "Si", "Si", "Si", "Si", "Si", "Si", "Si", "Si", "Si", "Si", "Si", "Si", "Si", "Si", "Si", "Cl", "Cl"], "positions": [[5.436, 5.436, 2.928], [8.154, 8.154, 2.928], [5.436, 0.0, 2.928], [8.154, 2.718, 2.928], [0.0, 5.436, 2.928], [2.718, 8.154, 2.928], [0.0, 0.0, 2.928], [2.718, 2.718, 2.928], [9.513, 6.795, 4.287], [1.359, 9.513, 4.287], [9.513, 1.359, 4.287], [1.359, 4.077, 4.287], [4.077, 6.795, 4.287], [6.795, 9.513, 4.287], [4.077, 1.359, 4.287], [6.795, 4.077, 4.287], [4.622, 4.638, 2.007], [6.25, 6.233, 2.007], [7.356, 7.339, 2.007], [8.951, 8.968, 2.007], [4.644, 10.056, 2.0], [6.227, 0.815, 2.0], [7.338, 1.927, 2.0], [8.969, 3.509, 2.0], [0.791, 6.251, 2.0], [10.08, 4.62, 2.0], [3.533, 8.945, 2.0], [1.903, 7.362, 2.0], [0.814, 0.798, 2.007], [10.057, 10.074, 2.007], [1.92, 1.904, 2.007], [3.515, 3.532, 2.007], [8.161, 5.429, 5.647], [0.041, 8.118, 5.645], [8.144, 0.01, 5.647], [10.828, 2.762, 5.638], [2.708, 5.446, 5.647], [5.391, 8.199, 5.642], [2.738, 10.852, 5.64], [5.472, 2.677, 5.645], [1.384, 6.784, 7.092], [4.063, 9.526, 7.107], [1.344, 1.373, 6.881], [4.089, 4.055, 6.919], [6.77, 6.82, 6.908], [9.534, 9.5, 6.918], [6.805, 1.334, 7.092], [9.494, 4.096, 7.094], [-0.007, 5.453, 8.489], [2.719, 8.148, 8.516], [0.04, -0.01, 8.221], [2.728, 2.678, 8.221], [5.436, 5.436, 8.241], [8.153, 8.153, 8.242], [5.441, 10.87, 8.516], [8.137, 2.725, 8.489], [4.234, 6.801, 9.781], [6.788, 9.355, 9.781], [4.044, 1.479, 9.753], [6.648, 4.075, 9.771], [9.516, 6.942, 9.772], [1.239, 9.545, 9.753], [9.604, 1.307, 9.708], [1.41, 3.985, 9.708], [3.478, 4.722, 10.5], [5.886, 7.703, 11.237], [2.262, 0.456, 10.91], [5.003, 3.12, 11.199], [7.458, 6.133, 10.508], [10.471, 8.587, 11.2], [8.867, 10.11, 10.5], [0.554, 2.163, 10.933], [0.022, 2.698, 12.862], [2.754, -0.036, 12.862]], "held_atoms": [0, 1, 2, 3, 4, 5, 6, 7, 8, 9, 10, 11, 12, 13, 14, 15, 16, 17, 18, 19, 20, 21, 22, 23, 24, 25, 26, 27, 28, 29, 30, 31], "kicked_atoms": [72], "direction_of_the_kick": [0, 0, 1], "moves_of_over_0.2_Å_by_the_end_of_the_trial_at_5.063_eV": {"Si 50": [-0.08, 0.07, 0.19], "Si 51": [-0.07, 0.08, 0.19], "Si 62": [0.1, 0.12, 0.29], "Si 63": [-0.12, -0.1, 0.29], "Si 66": [-0.08, 0.08, 0.26], "Si 71": [-0.08, 0.07, 0.54], "Cl 72": [0.34, -0.34, 3.0], "Cl 73": [0.14, -0.14, 0.09]}}, "run_times": ["r²SCAN relaxation in VASP (74 atoms): 147 s on 32 vCPUs (AMD EPYC).", "single point in VASP (r²SCAN), 7 runs (73 to 74 atoms): 45 to 484 s each on 32 vCPUs (AMD EPYC, Intel Xeon).", "single points of a free atom or molecule in VASP, in several spin states (r²SCAN) (1 atoms): 31 s on 16 vCPUs (AMD EPYC).", "a leg of a r²SCAN trajectory in VASP, 3 runs (74 atoms): 3,211 to 4,287 s each on 32 vCPUs (AMD EPYC).", "single points in VASP (r²SCAN, r²SCAN+rVV10, PBEsol, RPBE), 2 runs (73 to 74 atoms): 113 to 282 s each on 32 vCPUs (AMD EPYC).", "single points of a free atom or molecule in VASP, in several spin states (r²SCAN, r²SCAN+rVV10, PBEsol, RPBE) (1 atoms): 41 s on 16 vCPUs (AMD EPYC).", "r²SCAN single point in VASP, with Bader's charges by critic2 (74 atoms): 107 s on 32 vCPUs (AMD EPYC).", "single points in VASP (r²SCAN, HSE06), 2 runs (73 to 74 atoms): 560 to 978 s each on 32 vCPUs (AMD EPYC).", "single points of a free atom or molecule in VASP, in several spin states (r²SCAN, HSE06) (1 atoms): 42 s on 16 vCPUs (Intel Xeon)."]}